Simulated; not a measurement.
{"formula": "ZrSiTe4", "space_group": "Cmc2_1", "property": "dielectric response", "method": {"name": "r²SCAN perturbation theory for the field, and r²SCAN+rVV10 finite displacements for the vibrations, at 0 K", "program": "our DFT code", "known_error": "In our tests against measurements, in r²SCAN, electronic permittivities over 5, in transition metals' compounds, were typically 16% too high (12 crystals), and static ones under 20 in those compounds were 13% off (10, mostly measured at room temperature)."}, "notes": ["In our tests on crystals that have gaps under 1.5 eV and no Pb or Bi, the electronic permittivity was up to 40% off.", "The indices and the reflectance, at normal incidence, hold well below the gap and above the vibrations, and the polarisability is by Clausius and Mossotti's relation. A single permittivity is a mean over directions, and the single index and the reflectance follow from the mean electronic permittivity. The principal indices are listed lowest first, and the birefringence is their spread.", "Tensors have x along a and y in the plane of a and b, and a Born tensor is that of the atom at its site's listed position, with a row for each direction of the field. An element's sites are numbered in the structure's order.", "The listed frequencies are harmonic, at Γ and transverse, with each degenerate set given once. Stability away from Γ wasn't calculated.", "The static permittivity is for a cell that keeps its shape, so it leaves out any part from a piezoelectric strain.", "The values leave out spin–orbit coupling.", "The remaining notes are on the crystal's structure and ground state.", "Without spin–orbit coupling, a narrow gap in r²SCAN+rVV10 of a compound of Sb, Te, Hg or Tl can be too wide as well as too narrow."], "caution": "Some of these results are doubtful; see the notes after them.", "values": {"static_permittivity": 15.6, "electronic_permittivity": 12.9, "ionic_permittivity": 2.72, "refractive_index": 3.59, "principal_refractive_indices": [3.153, 3.761, 3.825], "birefringence": 0.672, "reflectance_below_the_gap": 0.319, "electronic_polarisability_Å3_per_formula_unit": 33.5, "static_permittivity_tensor": [[18.9, 0, 0], [0, 10.8, 0], [0, 0, 17.1]], "electronic_permittivity_tensor": [[14.1, 0, 0], [0, 9.94, 0], [0, 0, 14.6]], "born_charges_e": [{"site": "Zr", "mean": 1.99, "tensor": [[3.64, 0, 0], [0, 0.57, -0.34], [0, -0.75, 1.75]]}, {"site": "Si", "mean": 2.21, "tensor": [[3.0, 0, 0], [0, 1.5, 0.62], [0, 0.54, 2.11]]}, {"site": "Te1", "mean": -1.21, "tensor": [[-1.99, 0, 0], [0, -0.57, 0.32], [0, 0.37, -1.08]]}, {"site": "Te2", "mean": -1.94, "tensor": [[-2.51, 0, 0], [0, -1.08, -0.54], [0, -1.1, -2.23]]}, {"site": "Te3", "mean": -0.95, "tensor": [[-0.73, 0, 0], [0, -0.58, -0.81], [0, -0.53, -1.53]]}, {"site": "Te4", "mean": -0.09, "tensor": [[-1.41, 0, 0], [0, 0.16, -0.39], [0, -0.66, 0.97]]}], "infrared_active_frequencies_cm-1": [50, 58, 59, 68, 79, 83, 88, 88, 90, 95, 104, 111, 118, 120, 123, 176, 179, 182, 190, 198, 223, 225, 259, 294, 304, 348, 348], "permittivity_that_each_adds": [0.26, 0.06, 0.02, 0.3, 0.11, 0.0, 0.0, 0.0, 0.24, 0.0, 0.04, 0.01, 0.02, 0.0, 0.04, 0.58, 0.01, 0.02, 0.23, 0.0, 0.01, 0.09, 0.47, 0.08, 0.01, 0.06, 0.05], "other_optical_frequencies_cm-1": [44, 58, 78, 92, 176, 258], "highest_polar_longitudinal_frequency_cm-1": 351}, "structure": {"cell": {"a": 3.977, "b": 16.096, "c": 10.984}, "sites": [["Zr", "4a", 0, 0.1546, 0], ["Si", "4a", 0, 0.2691, 0.1919], ["Te", "4a", 0, 0.1258, 0.7218], ["Te", "4a", 0, 0.2194, 0.4183], ["Te", "4a", 0, 0.3986, 0.6863], ["Te", "4a", 0, 0.4807, 0.4676]], "relaxed_in": "r²SCAN+rVV10", "starting_structure": "a calculated one from the Alexandria database"}, "ground_state": {"method": "r²SCAN+rVV10", "program": "our DFT code", "energy_above_hull_meV_per_atom": 14, "magnetic_order": "none"}, "repeats": [{"of": "the dielectric response", "report": ["The electronic permittivity wasn't repeated. In r²SCAN+rVV10 the least direct gap is only 0.56 eV, and under 1 eV VASP's response needs more k-points than we give it time for. The repeat of the ions' part gave nothing.", "The Born charges weren't repeated either, so only the lowest and highest transverse frequencies count as repeated.", "VASP calculated the vibrations at Γ from displacements in r²SCAN+rVV10, for the crystal as our DFT code relaxed it.", "Optical vibrations at Γ run from 44 to 348 cm⁻¹, and number 33. The lowest one's kinetic energy is 85% Te and 15% Zr, and the highest one's 86% Si. In a polar crystal these are the transverse frequencies."], "run_times": {"this_calculation": ["Our DFT code, r²SCAN+rVV10 finite-difference Γ-point phonons with their ground state (12 atoms, 450 k-points): 20 min on 16 vCPUs (Intel Xeon)."]}}], "notes_on_the_results": {"notes": ["Light that passes straight through the layers has indices of 3.761 and 3.825, which differ by 0.065. The least direct gap is only 0.56 eV in r²SCAN+rVV10, whose gaps are usually too narrow, so the electronic permittivity and the figures that grow with it may be too large. In our tests r²SCAN's ε∞ was 7% above measurement in GaAs, but 29% in Cu₂O, whose band edge has d states.", "For a field straight across the layers the static permittivity is 10.8. Of the 2.72 that the ions add to the mean permittivity, 0.58 comes from the vibration at 176 cm⁻¹ (kinetic energy 83% Zr and 17% Te), 0.47 from that at 259 cm⁻¹ (86% Si and 14% Te) and 0.30 from that at 68 cm⁻¹ (99% Te). The lowest vibration that adds 0.1 or more is at 50 cm⁻¹ (89% Te), and adds 0.26. The polar vibrations' mean frequency, weighted by what each adds and taken over inverse squares, is 97 cm⁻¹.", "The lowest optical vibration's kinetic energy is 85% Te and 15% Zr, and the highest one's 86% Si."]}, "run_times": {"this_property": ["Our DFT code, r²SCAN+rVV10 finite-difference Γ-point phonons with their ground state (12 atoms, 120 k-points): 5.8 min on 16 vCPUs (Intel Xeon).", "Our DFT code, r²SCAN DFPT permittivity and Born charges with their ground state (12 atoms, 120 k-points, 810-point k-mesh for the density and further k-points of its own for the field's response): 4.3 min on 16 vCPUs (Intel Xeon).", "Together these used 2.7 vCPU-hours."]}}